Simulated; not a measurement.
{"formula": "NaAlTe2", "space_group": "I-42d", "property": "relaxed structure and formation energy", "method": {"name": "r²SCAN+rVV10", "program": "dft"}, "notes": ["A learned potential took the relaxation's first steps, and DFT finished it. No distortion of lower symmetry was looked for, except any that an order of spins or orbitals brings, so the crystal may be unstable against one.", "The values with spin–orbit coupling rest on a further run, with no atom moved. All the others leave it out.", "The hull is built from a list of measured and predicted phases of these elements, in the same method. Most of those were relaxed by a learned potential and then loosely by DFT, which in a few left the potential's cell as it was.", "The formation energy is relative to bcc Na, fcc Al and trigonal Te.", "The gap in r²SCAN+rVV10 is typically 20 to 30% too narrow, by our tests.", "With spin–orbit coupling a gap in r²SCAN+rVV10 is usually too narrow, so it needn't be nearer the real one than the gap without."], "values": {"formation_energy_eV_per_atom": -0.803, "energy_above_hull_meV_per_atom": 8, "cohesive_energy_eV_per_atom": 3.27, "band_gap_eV": 2.83, "gap_is_direct": true, "least_direct_gap_eV": 2.83, "density_g_per_cm3": 3.84, "volume_Å3_per_atom": 32.95, "magnetic_order": "none", "formation_energy_with_spin_orbit_eV_per_atom": -0.795, "band_gap_with_spin_orbit_eV": 2.67, "least_direct_gap_with_spin_orbit_eV": 2.67, "dimensions_of_bonding": 3, "is_polar": false, "nearest_neighbours_Å": {"Al–Te": 2.61, "Na–Te": 3.1}, "neighbours": {"Na": "4 Te at 3.10 Å [NaTe₄, with angles of 100 and 131°]", "Al": "4 Te at 2.61 Å [AlTe₄ tetrahedron, angles 104 to 121°]", "Te": "2 Al at 2.61 Å (115° apart) and 2 Na at 3.10 Å"}, "lowest_mixture_of_other_formulas": [{"formula": "NaAl3Te5", "space_group": "R32", "share_of_atoms": 0.562, "formation_energy_eV_per_atom": -0.69, "structure_is_by_analogy": true}, {"formula": "Na3AlTe3", "space_group": "P2_1/c", "share_of_atoms": 0.438, "formation_energy_eV_per_atom": -0.956, "structure_is_from": "the Materials Project"}], "energy_above_that_mixture_meV_per_atom": 3}, "structure": {"cell": {"a": 7.171, "c": 10.252}, "sites": [["Na", "4a", 0, 0, 0], ["Al", "4b", 0, 0, 0.5], ["Te", "8d", 0.3041, 0.25, 0.125]], "relaxed_in": "r²SCAN+rVV10", "before_relaxation": {"source": "a calculated one from the Alexandria database", "space_group": "I-42d", "cell": {"a": 7.161, "c": 10.85}, "sites": [["Na", "4a", 0, 0, 0], ["Al", "4b", 0, 0, 0.5], ["Te", "8d", 0.3055, 0.25, 0.125]]}}, "notes_on_the_results": {"notes": ["Through its 4 Te, Na shares corners with 4 Na (Na–Te–Na 91°) and 8 Al. Through its 4 Te, Al shares corners with 8 Na and 4 Al (Al–Te–Al 115°).", "The crystal lies 8 meV per atom above another structure of this formula, one from the Materials Project in space group I4/mcm. That structure has a formation energy of −0.811 eV per atom and 28.8 Å³ per atom, and is listed with 8 atoms in its primitive cell. On its own mesh of k-points, that structure's gap is 1.7 eV in r²SCAN+rVV10. The Materials Project or the COD lists a sample in that space group.", "The relaxed crystal is itself among the listed phases, one built by analogy with a form of NaGaTe₂.", "No moments survive from a start with parallel spins.", "The band gap is direct, at Γ."], "on_the_method": {"known_error": "On compounds with a large volume per atom in our tests, it missed measured formation enthalpies by 0.06 eV per atom and volumes by 1.7% on average. Its competing phases and elements may have used any of our builds. Put on one zero, their energies agreed within 0.13 meV per atom in nine of ten, but about one magnetic run in fifty ended in another state."}}, "run_times": {"relaxation_and_ground_state": ["The learned potential PET-MAD, first guess at the structure, which DFT may not use (8 atoms): 20 s on 4 vCPUs (AMD EPYC).", "r²SCAN+rVV10 single point, 3 runs (8 atoms): from 8 s (3×3×3 k-mesh) to 45 s (75 k-points, spin-polarised) on 4 vCPUs (Intel Xeon), summing to 84 s.", "r²SCAN+rVV10 relaxation (8 atoms, 75 k-points, 6 steps): 25 s on 4 vCPUs (Intel Xeon).", "r²SCAN+rVV10 single point with band energies, 2 runs (8 atoms, 75 k-points): 30 s (bands at 11 k-points) and 44 s (bands at 42 k-points) on 4 vCPUs (Intel Xeon).", "r²SCAN+rVV10+SOC single point with band energies, 2 runs (8 atoms, 3×3×3 k-mesh): 9 s (bands at 9 k-points) and 9 s (with a search for the band edges over many further k-points) on 16 vCPUs (Intel Xeon).", "Together these used 18 vCPU-minutes."]}}